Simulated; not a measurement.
{"formula": "SrBiAlS4", "space_group": "P2_1/m", "property": "electronic permittivity and Born charges", "method": {"name": "HSE06 perturbation theory, with the ions held, on the structure from r²SCAN+rVV10", "program": "dft", "known_error": "In our tests of HSE06 on 19 crystals without moments, the electronic permittivity was typically 2% from the measured one, and at worst 35% too low."}, "notes": ["The indices and the reflectance, at normal incidence, hold well below the gap and above the vibrations, and the polarisability is by Clausius and Mossotti's relation. A single permittivity is a mean over directions, and the single index and the reflectance follow from the mean electronic permittivity. The principal indices are listed lowest first, and the birefringence is their spread.", "Tensors have x along a and y in the plane of a and b, and a Born tensor is that of the atom at its site's listed position, with a row for each direction of the field. An element's sites are numbered in the structure's order.", "The values leave out spin–orbit coupling.", "The remaining notes are on the crystal's structure and ground state.", "Without spin–orbit coupling, the gap in r²SCAN+rVV10 of a compound of Pb, Bi or Po can be far wider than the real one, as it is in PbTe and Bi₂Te₃.", "With spin–orbit coupling a gap in r²SCAN+rVV10 is usually too narrow, so it needn't be nearer the real one than the gap without."], "caution": "Some of these results are doubtful; see the notes after them.", "values": {"electronic_permittivity": 6.23, "refractive_index": 2.5, "principal_refractive_indices": [2.409, 2.493, 2.58], "birefringence": 0.17, "reflectance_below_the_gap": 0.183, "electronic_polarisability_Å3_per_formula_unit": 25.7, "electronic_permittivity_tensor": [[6.66, 0, 0.01], [0, 6.22, 0], [0.01, 0, 5.81]], "born_charges_e": [{"site": "Sr", "mean": 2.97, "tensor": [[2.42, 0, -0.22], [0, 2.49, 0], [-0.31, 0, 3.99]]}, {"site": "Bi", "mean": 4.53, "tensor": [[5.43, 0, -0.11], [0, 4.1, 0], [0.18, 0, 4.05]]}, {"site": "Al", "mean": 2.16, "tensor": [[3.06, 0, 0.44], [0, 2.27, 0], [-0.31, 0, 1.15]]}, {"site": "S1", "mean": -2.29, "tensor": [[-3.14, 0, -0.23], [0, -1.87, 0], [-0.06, 0, -1.88]]}, {"site": "S2", "mean": -2.3, "tensor": [[-2.86, 0, 0.02], [0, -1.38, 0], [0.09, 0, -2.67]]}, {"site": "S3", "mean": -2.53, "tensor": [[-2.46, 0.5, 0.05], [0.66, -2.81, 0.54], [0.2, 0.32, -2.32]]}]}, "structure": {"cell": {"a": 6.597, "b": 6.722, "c": 8.035, "beta": 107.67}, "sites": [["Sr", "2e", 0.2431, 0.25, 0.4406], ["Bi", "2e", 0.2717, 0.25, 0.9574], ["Al", "2e", 0.7336, 0.25, 0.8114], ["S", "2e", 0.9396, 0.25, 0.0887], ["S", "2e", 0.9374, 0.25, 0.6372], ["S", "4f", 0.495, 0.0043, 0.2421]], "relaxed_in": "r²SCAN+rVV10", "starting_structure": "a calculated one from the Alexandria database"}, "ground_state": {"method": "r²SCAN+rVV10", "program": "dft", "energy_above_hull_meV_per_atom": 71, "magnetic_order": "none"}, "notes_on_the_results": {"notes": ["The structure's stability wasn't tested in HSE06. In r²SCAN+rVV10 a vibration at Γ is imaginary, at 62i cm⁻¹."]}, "run_times": {"this_property": ["HSE06 single point (14 atoms, 18 k-points): 17 s on 16 vCPUs (Intel Xeon).", "HSE06 DFPT permittivity and Born charges with their ground state (14 atoms, 18 k-points, further k-points of its own for the field's response): 3.9 min on 32 vCPUs (Intel Xeon).", "Together these used 2.1 vCPU-hours."]}}